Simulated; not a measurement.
{"formula": "SrO2", "space_group": "I4/mmm", "property": "point defect", "of": {"defect": "O vacancy"}, "method": {"name": "r²SCAN supercell at one k-point, searched from several starting structures in PBEsol, corrected for its size, and set against HSE06's band edges", "program": "VASP 6.6.1, with our DFT code for the band edges and the permittivity, and pydefect 0.10.1 for the correction", "known_error": "Seven anion vacancies' levels were 0.6 eV from measured ones on average; formation energies were 0.5 eV off for Schottky and Frenkel pairs, nearly all in halides, and a like calculation of neutral oxygen vacancies was 0.8 eV off."}, "notes": ["Charges from +2 to −2 were calculated, in a supercell of 48 atoms whose images lie 9.7 Å apart. There, at one mean-value k-point, away from Γ, VASP relaxed seven defect structures with PBEsol, and then, with r²SCAN, the best at each charge that the defect held. A relaxation stops, often at its first step in the second functional, once it is predicted to gain under 4 meV more in the first or 8 meV in the second, and that gain is counted. One that runs out of steps may have up to 50 meV left. The size correction (after Kumagai and Oba) uses a static permittivity of 11.0 to 14.9 by axis.", "The remaining notes are on the crystal's structure and ground state.", "A real form can lie above another if it is made at high pressure or temperature. DFT can also misrank two forms, as r²SCAN puts rutile above anatase, and hcp Co above bcc.", "The gap in r²SCAN is typically 20 to 30% too narrow, by our tests."], "caution": "Some of these results are doubtful; see the notes after them.", "values": {"stable_charges": null, "transition_levels": null, "formation_energy_with_fermi_level_at_valence_band_top_eV": null, "formation_energy_with_fermi_level_in_mid_gap_eV": null}, "structure": {"cell": {"a": 3.538, "c": 6.675}, "sites": [["Sr", "2a", 0, 0, 0], ["O", "4e", 0, 0, 0.3885]], "relaxed_in": "r²SCAN", "starting_structure": "a measured one from the Crystallography Open Database"}, "ground_state": {"method": "r²SCAN", "program": "our DFT code", "energy_above_hull_meV_per_atom": 9, "magnetic_order": "none"}, "notes_on_the_results": {"notes": ["The band edges are HSE06's, by our DFT code, 4.7 eV apart. Aligned by the mean electrostatic potential, HSE06's valence-band top lies 0.85 eV below r²SCAN's, and its conduction-band bottom 0.38 eV above r²SCAN's, whose gap is 3.45 eV with the supercell's settings. Unless it is said below, a deep level stays put while those edges move, so its depth changes by that edge's shift.", "The defect's levels aren't settled, since at a charge of −2 the whole cell rearranged. Started from the same rearrangement, the perfect supercell falls by 0.16 eV in PBEsol, so at the search's rough settings the crystal itself isn't stable.", "The study goes on without counting those runs of the defect, so none of the numbers below is settled. That leaves no calculated state at a charge of −2, though one there may be stable. It may lie far lower, so any formation energy below may be far too high, and any charge beyond those that were calculated is a guess. As the Fermi level rises through the gap, the defect's charge goes from 0 to −1. (0/−1) lies 2.23 eV above the valence-band top and 2.45 eV below the conduction-band bottom.", "At a charge of 0, its nearest O (at first 1.49 Å away) moves about 0.4 Å inwards. At a charge of −1, with one unpaired electron and 91% of the atoms' spin on two O, its nearest O (at first 1.49 Å away) moves about 0.4 Å inwards.", "Formation energy, not settled: 0.00 eV with the Fermi level in mid-gap (0.10 eV at the valence-band top and −2.34 eV at the conduction-band bottom), with a chemical potential, counted from the element at 0 K, of −0.31 eV for O, in equilibrium with solid SrO from the Materials Project. By these energies the crystal can't form from O₂ at 1000 K and 1 bar (−1.10 eV for O), so the growth that needs the least of that gas is taken, whether or not it is the best. Where the energy is below zero, the defect would form until it had moved the Fermi level.", "At a charge of 0 the defect can capture an electron from the conduction-band bottom, which frees 2.45 eV. Its luminescence isn't settled, since with the atoms held the charge of −1 didn't stay on the defect, so these numbers are only for information. The atoms then move, by 3.5 amu^½ Å in mass-weighted distance, and give 2.67 eV to phonons, which is more than that, so it gives off no light. Of that relaxation, 0.64 eV is the correction for the cell's size, mostly for the ions' polarisation beyond it. The motion and its forces are only those within the cell. By the forces that set off that motion, the phonons' mean energy is 45 meV, and so the Huang–Rhys factor is 59. The two states' parabolas cross 0.00 eV up, which is the classical barrier to capture without light. Any error in HSE06's gap passes into these energies.", "At a charge of −2 at least one starting structure didn't settle, or rearranged the whole cell, and is left out.", "These further numbers aren't settled. A state at a charge of −2 isn't counted, since the whole cell rearranged. If it is counted, then by r²SCAN's own states, at 0, −1 and −2, (0/−2) lies 2.23 eV above the valence-band top. A rearranged cell's energy may include the 0.16 eV that the perfect supercell gains too. The formation energy in mid-gap is then −0.11 eV, under the conditions of growth that favour the defect most.", "The remaining notes are on the crystal's structure and ground state.", "The crystal lies 9 meV per atom above another structure of this formula, one from OQMD in space group C2/c."]}, "run_times": {"this_property": ["Our DFT code, r²SCAN single point (3 atoms, 200 k-points): 3 s on 4 vCPUs (AMD EPYC).", "Our DFT code, HSE06 single point with band energies (3 atoms, 128 k-points, bands at 1 k-point): 6 s on 16 vCPUs (AMD EPYC).", "Our DFT code, r²SCAN single point with band energies (3 atoms, 432 k-points, bands at 4 k-points): 3 s on 4 vCPUs (AMD EPYC).", "Our DFT code, r²SCAN DFPT Γ-point phonons, permittivity and Born charges with their ground state (3 atoms, 200 k-points, further k-points of its own for the field's response): 6 s on 4 vCPUs (AMD EPYC).", "pydefect, finite-size charge corrections, 10 runs: 2 to 4 s each on 4 vCPUs, summing to 24 s.", "Its runs, timed or not, include those on the perfect crystal, and any on an element, but not those behind its hull of competing phases."]}}